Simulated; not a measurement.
{"formula": "SrGa2S4", "space_group": "Fddd", "property": "the electronic and static permittivities, Born charges and optical vibrations at Γ", "method": {"name": "the dielectric response, starting from the crystal as relaxed in r²SCAN+D3", "program": "our DFT code", "run_in": "r²SCAN+D3", "as_run": ["Our DFT code calculated the response to a field and the vibrations at Γ by perturbation theory in r²SCAN+D3, for the relaxed crystal. The k-mesh may be coarse for the vibrations. It wasn't refined further, since a small error in their forces would change the static permittivity by under 4%."], "by_quantity": ["birefringence: r²SCAN+D3, of the electrons alone, at long wavelengths; in size", "refractive index: r²SCAN+D3, of the electrons alone, at long wavelengths"], "in_general": "Perturbation theory gives the electronic permittivity and, except in most magnets, the Born charges. Where it can't take the ground state's functional, another stands in. Harmonic vibrations give the ions' part. Against measurements, r²SCAN's electronic permittivity was typically 5% off (HSE06's 2%), at worst 31% high or 66% low, and the top frequency 3%. Across 120 crystals, r²SCAN's static permittivity was typically 4% off below 20, and 21% above. Our DFT code gives the electrons' response and force constants. A repeat uses VASP. Our own scripts take slopes where runs give only forces or Berry phases, impose symmetry and sum rules, find the modes, and apply Gonze and Lee's formulas."}, "caution": "Some of these results are doubtful; see the notes after them.", "structure": {"origin_choice": 2, "cell": {"a": 12.198, "b": 20.478, "c": 20.806}, "sites": [["Sr", "8a", 0.125, 0.125, 0.125], ["Sr", "8b", 0.125, 0.125, 0.625], ["Sr", "16g", 0.125, 0.125, 0.3732], ["Ga", "32h", 0.0855, 0.3039, 0.2498], ["Ga", "32h", 0.1236, 0.2623, 0.7505], ["S", "32h", 0.0011, 0, 0.9173], ["S", "32h", 0.0012, 0.2503, 0.6676], ["S", "32h", 0.0053, 0.3446, 0.4989], ["S", "32h", 0.0147, 0.0781, 0.7511]], "relaxed_in": "r²SCAN+D3", "starting_structure": "a calculated one from the Materials Project"}, "values": {"electronic_permittivity": 4.9, "static_permittivity": 8.5, "refractive_index": 2.214, "birefringence": 0.217, "lowest_optical_vibration_at_Γ_in_cm⁻¹": 59, "highest_vibration_at_Γ_without_the_longitudinal_shift_in_cm⁻¹": 414, "highest_vibration_at_Γ_with_the_longitudinal_shift_in_cm⁻¹": 414}, "notes_on_the_results": {"notes": ["Our DFT code calculated the response to a field and the vibrations at Γ by perturbation theory in r²SCAN+D3, for the relaxed crystal. The k-mesh may be coarse for the vibrations. It wasn't refined further, since a small error in their forces would change the static permittivity by under 4%.", "Electronic permittivity ε∞, with the ions held: 5.36 along a, 4.93 along b and 4.41 along c, with a mean of 4.90. Well below the gap and above the vibrations, the mean gives a refractive index of 2.214, and the birefringence is 0.217.", "Born charges in e, as means over directions, with their range over an element's sites: Sr +2.52 to +2.53, Ga +2.53 to +2.60, S −1.96 to −1.87.", "Static permittivity, with the ions free and the cell held: 9.21 along a, 8.98 along b and 7.43 along c, with a mean of 8.54. Of the 3.64 that the ions add to the mean, 0.46 comes from the vibration at 219 cm⁻¹ (kinetic energy 77% S and 14% Ga) and 0.46 from that at 201 cm⁻¹ (81% S and 15% Sr). The lowest vibration that adds 0.1 or more is at 94 cm⁻¹ (47% Sr, 29% Ga and 24% S), and adds 0.15. The polar vibrations' mean frequency, weighted by what each adds and taken over inverse squares, is 179 cm⁻¹. That leaves out those under 93 cm⁻¹, which together add only 0.04.", "Optical vibrations at Γ, without the longitudinal shift, run from 59 to 414 cm⁻¹, and number 165. The lowest one's kinetic energy is 58% Ga and 38% S, and the highest one's 71% S and 29% Ga. With the field that a long polar wave brings, the polar vibrations reach 412 cm⁻¹ at most, so the highest frequency is still the 414 of one that isn't polar."]}, "run_times": {"this_calculation": ["Our DFT code, r²SCAN+D3 DFPT Γ-point phonons, permittivity and Born charges with their ground state (56 atoms, 2×2×2 k-mesh, 2×2×2 k-mesh for the density and further k-points of its own for the field's response): 4.8 min on 16 vCPUs (AMD EPYC)."]}}